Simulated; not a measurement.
{"film": "TiSi2", "face": "C49-TiSi₂(021)", "precursor": "Ti(N(CH3)2)4", "co_reactants": ["SiH3CH3"], "about": "A calculated cycle of thermal atomic layer deposition (ALD), in growth on one face of the film itself, so it says nothing of nucleation on another material. Its values are calculated, and use a measurement only where they say so. The precursor and the process may never have been tried, and volatility wasn't calculated. * marks an adsorbed species, (g) a gas and (s) a solid. Formulas show which atoms are joined, and no multiple bonds.", "caveat": "In rev-vdW-DF2's tests of this slab with Cl, CO and an adatom, a finer k-mesh than the energies' moved an energy of adsorption by up to 0.010 eV (0.7%), a wider cell (where the site was the same) by 0.01 eV (0.8%), and more held layers by 0.04 eV (3.3%), where the percentages are of those energies' mean size. By rev-vdW-DF2's static energies this ending would take up more Si even at the film's Si-poor limit, so a lone fragment here binds to a face that would probably be partly covered. The solid TiSi2 of a cycle's reactions is the usual form, against which this one's static energy is -0.015 eV an atom in rev-vdW-DF2. The film is taken to be this form of the crystal, though it may grow in another, or be amorphous.", "series": ["Thermal ALD on C49-TiSi₂(021) with SiH3CH3, in which the metal's precursor changes", "Thermal ALD on C49-TiSi₂(021) from Ti(N(CH3)2)4, in which the co-reactant changes", "Thermal ALD from Ti(N(CH3)2)4 and SiH3CH3, in which the film or its face changes"], "conditions": "Ti(N(CH3)2)4 at 10 Pa for 2 s, then SiH3CH3 at 100 Pa for 10 s, each followed by 5 s in vacuum.", "method": {"slab": "The slab was cut from the crystal at rev-vdW-DF2's lattice (a = 3.537, b = 13.585, c = 3.572 Å), and is 8.6 Å thick, with its lowest 56% of atoms held and Si outermost. In rev-vdW-DF2 it had the lowest surface energy, by only 0.1%, of 34 endings of 9 low-index faces that aren't polar, each in its smallest cell, at chemical potentials midway between those of the film's equilibria with its two neighbouring solids.", "dft": "Plane-wave PAW DFT in our DFT code. Each adsorbed fragment and each step was calculated alone on a slab about 11 to 14 Å wide. Learned potentials proposed poses and paths, and rev-vdW-DF2 gave the structures and the adsorbates' harmonic vibrations. r²SCAN+rVV10, optB88-vdW and RPBE are single points on those. optB88-vdW is close kin to rev-vdW-DF2, so their agreement shows little. RPBE has no dispersion, and can leave a molecule unbound on those structures, which acts as a false barrier to its landing, so its kinetics means little for bulky precursors.", "network": "The steps were listed by rule: the loss of each ligand, the scissions of small fragments, chosen transfers of H and of ligands, and the ways to volatile products. A step outside that list may be faster. A metal complex or silane that any of our cycles doses is taken only in the pose in which it lands, even where a step makes it on the face. Some have a form that is lower by 0.2 to about 2 eV, so such a step can be far too slow. A larger ligand breaks down only by the one or two routes that a rough search with the learned potential PET-MAD found easiest, and takes H in one order. That choice matters: for one Ru precursor, adding other cycles' carbon fragments cut the growth 7 to 600 times, and the precursor's own deposition thousands of times.", "rates": "Harmonic transition-state theory, on the adsorbates' own modes less a saddle's lowest, with those under 50 cm⁻¹ raised to that, and ideal gases with their full entropy. There's no tunnelling, and equivalent paths count once. Diffusion and a molecule's landing in its adsorbed state are assumed to have no barrier. An atom joins or leaves a solid, with no barrier, as a bare adatom. On a flat face a lone one usually lies well above the solid, so the last ligand may leave more easily at a real step or island. A metal atom can also do so with one of the face's O, as at a kink, and in a further run with one halogen. Either can give etching, which may or may not be real. Where DFT's layers of a compound film's own elements, or of Al or Zn, gather into islands, atoms also pass straight between those and the solids, which can speed etching as well as growth, though a step's values are a lone adatom's. Other atoms first have to leave theirs.", "simulation": "Our own mean-field rate equations, with 15 sites a nm² and nothing fitted to measurements, ran from the clean face for up to 100 cycles. Residues can go on building up for thousands, so even a growth that isn't marked as still changing may later fall, or stop. By-products never return, one with a metal, Si or B but no C or H leaves no faster than its vapour pressure in that functional allows (where it isn't also a reactant, and the calculated solids and 100 Pa of O2 can make it up; RPBE's is often many powers of ten above the others', and can give false etching), and the face keeps its structure. In a cycle, residues stay on top and block the face, and a solid that their chemical potentials favour is only noted. The precursor was also run by itself, on the steps that all its cycles on this face share, and once more with its metal's carbides, nitrides, oxides and phosphides free to grow and one atomic layer of the film within reach. Any carbon of its own can also become graphite, with no barrier, in a third such run, and in no other. In those three its own O, and its N except on a nitride, are crowded as its other fragments are. No other solid has a surface of its own, so the model can miss the growth of an oxide that ends a real window. The cycles ended sooner only where they repeated exactly, or were very slow to integrate. Any others are marked as still changing if their deposit varied by over 5% plus 0.005 atoms a nm² in the last 30, unless they swing. A swing's mean can depend on the time steps. The metal and each calculated compound of the film's two elements can grow, with no barrier to nucleation or to mixing, though a bare metal atom reaches a compound only through its pure solid, and one atomic layer of the earlier film can react in each cycle, or in the whole of a reactant's run by itself. Many windows rest on that depth. Si or B that nothing takes up stays adsorbed, so its dose limits itself by assumption. Bare foreign adatoms that are under 1e-20 a site name no solid, unless the face also holds islands of them, or bare carbon chains.", "crowding": "A fragment's binding weakens as in DFT's layers of it, or of one with the same two or more atoms other than H, and steeply beyond the densest, which a small cell can make too sharp for a large ligand. Any other, and NH3, is raised by the layer's spreading pressure times its van der Waals footprint, and if it's volatile by at most its binding. Any attraction in DFT's layers is left out, unless single atoms gather into islands. A gas with a calculated vapour pressure counts as volatile above 1e-4 Pa, a sharp switch that can itself start or stop the growth. Only this cycle's own layers lend their curves, so another cycle on this face may crowd the same fragment differently. A molecule that may lie on top of the layer takes almost no room, so one that evaporates slowly can pile up past a layer. A metal complex's saddle is raised as its reactants are, and any other by the mean of its two sides. There are no hydrogen bonds between unlike species, so NH3 and H2O are hindered too much. In 5678 of our rev-vdW-DF2 calculations of a fragment or a saddle in a layer of another, made after this rule was chosen, the mean rise was 0.52 eV, and 0.80 eV by this rule, whose mean error was 0.50 eV (77% of the rises' mean size). 40% of those layers were of O, CO, Cl or F, and 75% on pure metals. A full layer can jam, since a step's products need their whole size in it, which can give a false lack of growth. Growth can be very sensitive to those sizes: making one residue 7% smaller cut one cycle's a hundredfold, and giving fragments that differ only in H their own sizes, in place of one, moved some onsets by over 200 K, in several functionals alike. The model also assumes that H crowds only H, that bare metal atoms crowd only each other, that a co-reactant's own O, N, halogen, Si, B, Al or Zn species crowd only each other (but for O beside a halide or oxide precursor), and that all the rest crowd each other. In DFT's layers those groups do crowd each other. The assumption stands in for a real layer's defects and for reactions on top of it, so the groups' amounts can add up to more than a real face holds. One further run has a single group. Where a layer was calculated in two cells, and its lone fragment binds more strongly in the wider one than in the narrower, that gain is left out, as is any smaller repulsion."}, "checks_against_measurements": ["This model missed our pass mark against published processes (70% of each outcome right, and temperatures within 50 K, better than guessing their median and 75% in order). So did an earlier version, whose cases guided its changes. It ran at its own doses, on flat faces, and is fitted to no case, but wasn't built blind to any. Growth counted, self-limited or not, at any temperature that the paper tried, unless one foreign solid stayed favoured. The figures are rev-vdW-DF2's. Its new cases are too few for a pass. Of 6 processes that grew the metal, it grew it in 3, but all of those are just old cases with one more dose. In 6 that grew an oxide or a nitride, it grew no metal, but nothing else either. For 7 precursors, its temperatures of decomposition were a mean 219 K from the published ones (42% of the absolute temperature; +162 K with its sign), or 120 K (23%; +40 K) if their carbon can become graphite, against 85 K for guessing their median. Many of the published ones are only upper bounds, and one is disputed. On the old cases, which are no test of the changes, it grew the metal in 19 of the 24 that did (RPBE in 4, and rev-vdW-DF2 in 2 if every adsorbate crowds every other), and wrongly in 3 of the 11 that didn't. It was off by 78 K (16%; +58 K) in 18 lowest reported temperatures of growth, against 47 K for guessing, and by 267 K (50%; +255 K) in 8 of decomposition, or 126 K (24%; +37 K) with graphite, against 86 K. Temperatures outside 50 to 650 °C count as those ends, and without graphite 9 of the 15 precursors didn't decompose below 650 °C. Most of the processes that grew the metal burn the ligands of Ru, Rh or Ir, and none confirms the model's growth from a chloride, or of a silicide or an aluminide.", "The model also missed our pass mark on published processes for Co, Cu, Ni, Pt, W and four nitrides, with no silicide or aluminide among them. They were listed beforehand, but the model was then changed after runs on closely related cycles, and a few weren't calculated. In rev-vdW-DF2 it grew the metal in 13 of 15 that did (7 if every adsorbate crowds every other, and 4 in RPBE), though two of those were only a Cu precursor's own decomposition. The count stayed at 13 until more of nitrogen's steps were added, which made it 14, but that came after these results had been seen, so the gain is no test. It grew the metal in just 2 of 12 more that had been set aside as poorer tests. It grew a conducting nitride in 2 of 10 that did, and only from 450 °C. Of 28 that gave an oxide, another nitride or nothing, it wrongly grew the conductor in 11 (4 with that crowding), and nothing in 14. With O₂ or O₃ as the only co-reactant, all 12 processes of Co, Cu, Ni and W really gave oxides, but it gave the metal in 7. It was off by a mean 122 K (23% of the absolute temperature; +89 K with its sign) in 11 lowest reported temperatures of growth, most of all on the nitrides, against 79 K for guessing their median. In 11 temperatures of decomposition, many only bounds and none on Cu or Ni, it was off by 264 K (51%; +264 K), or 135 K (26%; +84 K) with graphite, against 66 K. Those figures count as 650 °C the 2 that didn't grow below that, and the 7 that didn't decompose (1 with graphite).", "Against the tabulated enthalpies of 26 whole reactions of 12 precursors (halides, carbonyls and RuO₄), for each molecule of precursor, the mean absolute error was 1.57 eV (47% of the mean size) in rev-vdW-DF2, 1.59 (47%) in r²SCAN+rVV10, 1.94 (57%) in optB88-vdW and 1.76 (52%) in RPBE. Every one was too far uphill in every method, so the methods' spread doesn't show this error. VASP repeated three of them in all but RPBE, and was a further 0.05 to 0.36 eV uphill (2% to 13% of the error). In rev-vdW-DF2, 93 differences between them of over 0.3 eV (5.1 on average) were 15% off, and 95% had the right sign. So rev-vdW-DF2 missed our pass mark (0.5 eV and 15%). For 3 that burn two precursors' ligands, the mean absolute error was 5.53 eV (8.9% of the mean size) in rev-vdW-DF2, 4.46 (7.1%) in r²SCAN+rVV10, 5.67 (9.1%) in optB88-vdW and 4.88 (7.8%) in RPBE. So rev-vdW-DF2 missed our pass mark (the same).", "Against 15 barriers of small molecules on Ru, Rh, Ir and NiAl, derived from measurements (three are those of functionals that match molecular beams, one of them RPBE), the mean absolute error was 0.41 eV (46% of the mean size) in rev-vdW-DF2, 0.50 (55%) in r²SCAN+rVV10, 0.35 (39%) in optB88-vdW and 0.16 (18%) in RPBE. On average rev-vdW-DF2 put the 7 from the gas 0.56 eV (77%) too low, the 5 splittings on the surface 0.29 eV (31%) too low and the 3 recombinations 0.28 eV (22%) too high. In rev-vdW-DF2, 29 differences between them of over 0.2 eV (0.87 on average) were 58% off, and 86% had the right sign. So rev-vdW-DF2 missed our pass mark (0.2 eV and 25%, with differences under 50% off and 85% right in sign). RPBE met it. Trends between faces are barely tested. No measured case had a halogen, a precursor or a large ligand, or was on Mo or a silicide.", "Against 9 binding energies of H, O and small molecules on Ru, Rh and Ir, derived from measurements, the mean absolute error was 0.33 eV (29% of the mean size) in rev-vdW-DF2, 0.49 (43%) in r²SCAN+rVV10, 0.33 (29%) in optB88-vdW and 0.29 (25%) in RPBE. In rev-vdW-DF2, all of them were too strong. RPBE's error is mostly that of NH₃ and two alkanes, which it binds too weakly or not at all. In rev-vdW-DF2, 7 differences between them of over 0.2 eV (0.61 on average) were 25% off, and 100% had the right sign. So rev-vdW-DF2 missed our pass mark (0.2 eV and 25%, with differences under 50% off and 85% right in sign). Trends between faces are barely tested. No measured case had a halogen, a precursor or a large ligand, or was on Mo or a compound."], "this_network": {"fragments": 60, "steps": {"with a saddle": 97, "with no saddle on their lowest proposed path": 1}, "layers": 16}, "how_steps_are_given": "Each functional's list is the reaction energy and the barrier (electronic, in eV), and log10 of the rate constant per second at 200, 300 and 400 °C. All are for the bare face, and count from reactants that lie apart, so crowding changes them. A rate is the constant times each reactant's coverage, and a landing's is for one site at its dose's pressure. The bonds and the prefactor are rev-vdW-DF2's, and the prefactor goes with the electronic barrier at 300 °C. The lists of fastest steps rank only scissions, chosen transfers and desorption, and not additions or most other reverse steps, which may be faster.", "cycle": {"simulation": "rev-vdW-DF2's at 400 °C", "outcome": "no growth of TiSi2, with solid SiC favoured", "route": "A closed route for one unit of film, which doesn't run at any useful rate. It's pieced together from the commonest steps in any of that simulation's cycles, with a preference for taking up a co-reactant and for ordinary by-products.", "net": {"reaction": "Ti(N(CH3)2)4(g) + 2 SiH3CH3(g) → TiSi2(s) + 4 CH3NCH2(g) + 4 H2(g) + 2 CH4(g)", "electronic energy, and free energy at 200, 300 and 400 °C with each gas at 1 bar, in eV": {"rev-vdW-DF2": [4.05, -0.84, -1.73, -2.62], "r²SCAN+rVV10": [4.73, -0.17, -1.05, -1.94], "optB88-vdW": [4.56, -0.34, -1.22, -2.11], "RPBE": [3.33, -1.56, -2.45, -3.34]}, "agreement": "The functionals agree on the sign at 300 °C, where they differ by up to 1.40 eV, or 87% of its mean size.", "by_other_methods": {"about": "Enthalpy at 298 K, partly from measurement. The gases and the solid's free atoms are in each method, in Gaussians, with rev-vdW-DF2's vibrations. The atoms condense by their elements' measured enthalpies of sublimation (CRC Handbook, 2000), and a compound forms from its elements in rev-vdW-DF2. It has no spin–orbit coupling, whose lowering of a heavy atom would put deposition further downhill. No rate or simulation uses it. Against the tabulated enthalpies of 12 reductions of gaseous halides and oxides by H₂, the mean absolute error was 0.46 eV (20% of the mean size) in ωB97M-V, 0.55 (23%) in ωB97M(2) and 0.35 (15%) in CCSD(T). So ωB97M-V missed our pass mark (0.5 eV and 15%). On the 26 reactions by which the slabs' methods were checked, the mean absolute error was 0.72 eV (21% of the mean size) in ωB97M-V, 0.85 (25%) in ωB97M(2) and 0.32 (9.4%) in CCSD(T). On the 3 that burn ligands, the mean absolute error was 1.68 eV (2.7% of the mean size) in ωB97M-V, 1.68 (2.7%) in ωB97M(2) and 0.32 (2.1%) in CCSD(T) (on the 1 that gave a value). No scored case had Rh or Ir.", "enthalpy_at_25_°C_eV": {"CCSD(T)": 3.33, "ωB97M-V": 2.99, "ωB97M(2)": 3.34}}}, "doses": [{"dose": "Ti(N(CH3)2)4", "sum": "Ti(N(CH3)2)4(g) + 2 Si* → TiSi2(s) + 4 CH3NCH2(g) + 2 H2(g)", "steps": [{"step": "Ti(N(CH3)2)4(g) → Ti(N(CH3)2)4*", "rev-vdW-DF2": [-1.76, 0.0, 3.7, 3.7, 3.7], "r²SCAN+rVV10": [-2.06, 0.0, 3.7, 3.7, 3.7], "optB88-vdW": [-1.8, 0.0, 3.7, 3.7, 3.7], "RPBE": [0.77, 0.77, -16.4, -14.7, -13.4]}, {"step": "Ti(N(CH3)2)4* → Ti(N(CH3)2)3* + N(CH3)2*", "rev-vdW-DF2": [-1.18, 0.37, 9.0, 9.7, 10.2], "r²SCAN+rVV10": [-1.23, 0.41, 8.5, 9.3, 9.8], "optB88-vdW": [-1.07, 0.35, 9.2, 9.9, 10.3], "RPBE": [-1.08, 0.25, 10.2, 10.7, 11.1], "bonds_at_the_saddle": "Ti–N 3.26 Å", "log10_prefactor": 12.9}, {"step": "Ti(N(CH3)2)3* → Ti(N(CH3)2)2* + N(CH3)2*", "rev-vdW-DF2": [-0.64, 0.15, 11.2, 11.5, 11.7], "r²SCAN+rVV10": [-0.63, 0.2, 10.7, 11.1, 11.3], "optB88-vdW": [-0.58, 0.14, 11.3, 11.6, 11.8], "RPBE": [-0.59, 0.08, 11.9, 12.1, 12.2], "bonds_at_the_saddle": "Ti–N 2.74 Å", "log10_prefactor": 12.8}, {"step": "Ti(N(CH3)2)2* → Ti(N(CH3)2)* + N(CH3)2*", "rev-vdW-DF2": [-0.3, 0.35, 9.6, 10.2, 10.7], "r²SCAN+rVV10": [-0.3, 0.38, 9.3, 10.0, 10.5], "optB88-vdW": [-0.27, 0.34, 9.7, 10.3, 10.8], "RPBE": [-0.38, 0.04, 12.9, 12.9, 13.0], "bonds_at_the_saddle": "Ti–N 2.90 Å", "log10_prefactor": 13.3}, {"step": "Ti(N(CH3)2)* → Ti(CH3NCH2)* + H*", "rev-vdW-DF2": [0.18, 0.99, 3.2, 4.8, 5.9], "r²SCAN+rVV10": [0.11, 1.05, 2.6, 4.3, 5.5], "optB88-vdW": [0.24, 1.05, 2.6, 4.3, 5.5], "RPBE": [0.33, 1.19, 1.1, 3.1, 4.5], "bonds_at_the_saddle": "C–H 1.79 Å", "log10_prefactor": 13.5}, {"step": "Ti(CH3NCH2)* → Ti* + CH3NCH2*", "rev-vdW-DF2": [0.4, 1.19, -0.5, 1.7, 3.2], "r²SCAN+rVV10": [0.37, 1.26, -1.2, 1.1, 2.8], "optB88-vdW": [0.44, 1.19, -0.5, 1.7, 3.2], "RPBE": [0.78, 1.58, -4.7, -1.7, 0.3], "bonds_at_the_saddle": "Ti–N 2.53 Å", "log10_prefactor": 12.2}, {"step": "N(CH3)2* → CH3NCH2* + H*", "times": "3", "rev-vdW-DF2": [0.35, 1.37, -0.1, 2.2, 3.8], "r²SCAN+rVV10": [0.28, -0.9, 1.5, 3.2], "optB88-vdW": [0.37, 1.43, -0.6, 1.8, 3.4], "RPBE": [0.43, 1.5, -1.4, 1.1, 2.9], "bonds_at_the_saddle": "C–H 1.55 Å", "log10_prefactor": 14.3}, {"step": "CH3NCH2* → CH3NCH2(g)", "times": "4", "rev-vdW-DF2": [1.69, 1.69, 0.9, 3.8, 5.9], "r²SCAN+rVV10": [1.88, 1.88, -1.1, 2.2, 4.5], "optB88-vdW": [1.67, 1.67, 1.1, 4.0, 6.1], "RPBE": [0.7, 0.7, 11.4, 12.5, 13.1], "log10_prefactor": 18.7}, {"step": "2 H* → H2*", "times": "2", "note": "Its top is the highest of several saddles.", "rev-vdW-DF2": [0.77, 0.95, 3.6, 5.5, 6.8], "r²SCAN+rVV10": [0.99, 1.16, 1.5, 3.7, 5.3], "optB88-vdW": [0.72, 0.92, 4.0, 5.9, 7.1], "RPBE": [0.57, 0.84, 4.9, 6.5, 7.7], "bonds_at_the_saddle": "H–H 0.77 Å", "log10_prefactor": 13.9}, {"step": "H2* → H2(g)", "times": "2", "rev-vdW-DF2": [0.05, 0.05, 11.1, 11.0, 11.0], "r²SCAN+rVV10": [0.04, 0.04, 11.2, 11.1, 11.0], "optB88-vdW": [0.06, 0.06, 11.0, 10.9, 10.9], "RPBE": [-0.01, 0.0, 11.7, 11.5, 11.4], "log10_prefactor": 11.5}, {"step": "Ti* → Ti(s)", "reaction_energy_eV": {"rev-vdW-DF2": 0.47, "r²SCAN+rVV10": 0.6, "optB88-vdW": 0.43, "RPBE": 0.49}}, {"step": "1/2 Ti(s) + Si* → 1/2 TiSi2(s)", "times": "2", "reaction_energy_eV": {"rev-vdW-DF2": -0.81, "r²SCAN+rVV10": -0.82, "optB88-vdW": -0.71, "RPBE": -0.78}}]}, {"dose": "SiH3CH3", "sum": "2 SiH3CH3(g) → 2 H2(g) + 2 CH4(g) + 2 Si*", "steps": [{"step": "SiH3CH3(g) → SiH3CH3*", "times": "2", "rev-vdW-DF2": [-0.33, 0.0, 5.1, 5.0, 4.9], "r²SCAN+rVV10": [-0.33, 0.0, 5.1, 5.0, 4.9], "optB88-vdW": [-0.35, 0.0, 5.1, 5.0, 5.0], "RPBE": [0.3, 0.3, -1.1, -0.4, 0.2]}, {"step": "SiH3CH3* → SiH2CH3* + H*", "times": "2", "note": "Its top is the highest of several saddles.", "rev-vdW-DF2": [-1.14, 0.06, 11.8, 11.8, 11.8], "r²SCAN+rVV10": [-1.33, 0.0, 12.8, 12.6, 12.5], "optB88-vdW": [-1.06, 0.17, 10.6, 10.8, 10.9], "RPBE": [-1.01, 0.19, 10.4, 10.6, 10.8], "bonds_at_the_saddle": "Si–H 1.90 Å", "log10_prefactor": 12.3}, {"step": "SiH2CH3* → SiHCH3* + H*", "times": "2", "rev-vdW-DF2": [-0.07, 0.38, 9.5, 10.1, 10.5], "r²SCAN+rVV10": [-0.2, 0.41, 9.1, 9.8, 10.2], "optB88-vdW": [0.02, 0.47, 8.5, 9.2, 9.8], "RPBE": [-0.02, 0.46, 8.7, 9.4, 9.9], "bonds_at_the_saddle": "Si–H 1.83 Å", "log10_prefactor": 13.4}, {"step": "SiHCH3* → SiCH3* + H*", "times": "2", "rev-vdW-DF2": [-0.45, 0.24, 11.6, 12.0, 12.3], "r²SCAN+rVV10": [-0.46, 0.37, 10.2, 10.9, 11.3], "optB88-vdW": [-0.38, 0.32, 10.7, 11.3, 11.6], "RPBE": [-0.47, 0.24, 11.7, 12.0, 12.3], "bonds_at_the_saddle": "Si–H 2.17 Å", "log10_prefactor": 14.1}, {"step": "SiCH3* + H* → CH4* + Si*", "times": "2", "rev-vdW-DF2": [0.56, 2.09, -8.2, -4.4, -1.7], "r²SCAN+rVV10": [0.7, 2.25, -9.9, -5.8, -2.9], "optB88-vdW": [0.44, 2.17, -9.0, -5.1, -2.3], "RPBE": [0.36, 2.05, -7.7, -4.0, -1.4], "bonds_at_the_saddle": "C–Si 2.19 Å, C–H 1.38 Å", "log10_prefactor": 14.0}, {"step": "CH4* → CH4(g)", "times": "2", "rev-vdW-DF2": [0.13, 0.13, 11.5, 11.6, 11.6], "r²SCAN+rVV10": [0.12, 0.12, 11.6, 11.6, 11.6], "optB88-vdW": [0.16, 0.16, 11.2, 11.3, 11.3], "RPBE": [-0.05, 0.0, 13.0, 13.1, 12.9], "log10_prefactor": 12.7}, {"step": "2 H* → H2*", "times": "2", "values": "as above"}, {"step": "H2* → H2(g)", "times": "2", "values": "as above"}]}]}, "competing_reactions": {"fastest_steps_of_each_reactant_and_ligand": {"Ti(N(CH3)2)4*": [{"step": "Ti(N(CH3)2)4* → Ti(N(CH3)2)3* + N(CH3)2*", "values": "as above"}, {"step": "Ti(N(CH3)2)4* → Ti(N(CH3)2)4(g)", "rev-vdW-DF2": [1.76, 1.76, 6.2, 9.2, 11.3], "r²SCAN+rVV10": [2.06, 2.06, 3.0, 6.6, 9.0], "optB88-vdW": [1.8, 1.8, 5.8, 8.8, 10.9], "RPBE": [-0.77, 0.0, 13.0, 13.1, 13.1], "log10_prefactor": 24.7}, {"step": "Ti(N(CH3)2)4* → Ti(CH3NCH2)(N(CH3)2)3* + H*", "rev-vdW-DF2": [-0.66, 1.01, 4.1, 5.7, 6.8], "r²SCAN+rVV10": [-0.81, 1.1, 3.0, 4.8, 6.1], "optB88-vdW": [-0.6, 1.06, 3.5, 5.2, 6.4], "RPBE": [-0.4, 1.12, 2.9, 4.7, 6.0], "bonds_at_the_saddle": "C–H 1.75 Å", "log10_prefactor": 14.5}], "SiH3CH3*": [{"step": "SiH3CH3* → SiH3CH3(g)", "rev-vdW-DF2": [0.33, 0.33, 12.5, 12.9, 13.1], "r²SCAN+rVV10": [0.33, 0.33, 12.5, 13.0, 13.1], "optB88-vdW": [0.35, 0.35, 12.3, 12.8, 13.1], "RPBE": [-0.3, 0.0, 13.0, 13.1, 13.1], "log10_prefactor": 15.8}, {"step": "SiH3CH3* → SiH2CH3* + H*", "values": "as above"}, {"step": "SiH3CH3* → SiH3* + CH3*", "rev-vdW-DF2": [-1.11, -3.2, -0.6, 1.2], "r²SCAN+rVV10": [-1.31, 1.51, -3.8, -1.1, 0.8], "optB88-vdW": [-1.02, 1.56, -4.3, -1.5, 0.5], "RPBE": [-0.85, 1.64, -5.2, -2.2, -0.2], "bonds_at_the_saddle": "C–Si 2.29 Å", "log10_prefactor": 12.2}], "N(CH3)2*": [{"step": "N(CH3)2* → CH3NCH2* + H*", "values": "as above"}]}, "the_precursor_alone": {"about": "One dose and purge of the precursor on the clean face at 400 °C, in rev-vdW-DF2's simulation.", "gases_given_off_less_taken_up_per_nm2": {"H2(g)": 3.7, "Ti(N(CH3)2)4(g)": -0.31, "CH3NCH2(g)": 0.014}, "left_on_each_nm2": {"Si*": 3.8, "C*": 2.5, "N*": 1.2}, "one_of_its_routes": "TiSi2(s) + Ti(N(CH3)2)4(g) → 2 TiSi(s) + 12 H2(g) + 8 C* + 4 N*", "steps": [{"step": "Ti(N(CH3)2)4(g) → Ti(N(CH3)2)4*", "values": "as above"}, {"step": "Ti(N(CH3)2)4* → Ti(N(CH3)2)3* + N(CH3)2*", "values": "as above"}, {"step": "Ti(N(CH3)2)3* → Ti(N(CH3)2)2* + N(CH3)2*", "values": "as above"}, {"step": "Ti(N(CH3)2)2* → Ti(N(CH3)2)* + N(CH3)2*", "values": "as above"}, {"step": "Ti(N(CH3)2)* → Ti(CH3NCH2)* + H*", "values": "as above"}, {"step": "Ti(CH3NCH2)* → Ti* + CH3NCH2*", "values": "as above"}, {"step": "N(CH3)2* → CH3NCH2* + H*", "times": "3", "values": "as above"}, {"step": "CH3NCH2* → CH3NCH* + H*", "times": "4", "rev-vdW-DF2": [-0.12, 0.59, 8.3, 9.2, 9.8], "r²SCAN+rVV10": [-0.13, 0.67, 7.5, 8.5, 9.2], "optB88-vdW": [-0.13, 0.66, 7.6, 8.5, 9.2], "RPBE": [-0.18, 0.76, 6.5, 7.6, 8.5], "bonds_at_the_saddle": "C–H 1.59 Å", "log10_prefactor": 14.3}, {"step": "CH3NCH* → CH3N* + CH*", "times": "4", "rev-vdW-DF2": [-1.06, 0.67, 6.3, 7.4, 8.2], "r²SCAN+rVV10": [-1.17, 0.75, 5.4, 6.7, 7.6], "optB88-vdW": [-1.07, 0.67, 6.2, 7.3, 8.2], "RPBE": [-0.83, 0.91, 3.7, 5.3, 6.4], "bonds_at_the_saddle": "C–N 2.02 Å", "log10_prefactor": 13.3}, {"step": "CH3N* → CH2N* + H*", "times": "4", "rev-vdW-DF2": [0.24, 0.92, 4.4, 5.8, 6.9], "r²SCAN+rVV10": [0.19, 0.95, 4.0, 5.5, 6.6], "optB88-vdW": [0.31, 0.99, 3.7, 5.2, 6.3], "RPBE": [0.41, 1.07, 2.8, 4.5, 5.7], "bonds_at_the_saddle": "C–H 1.67 Å", "log10_prefactor": 13.9}, {"step": "CH2N* → HCN* + H*", "times": "4", "rev-vdW-DF2": [0.21, 0.83, 5.4, 6.7, 7.7], "r²SCAN+rVV10": [0.2, 0.9, 4.7, 6.2, 7.2], "optB88-vdW": [0.21, 0.86, 5.1, 6.5, 7.4], "RPBE": [0.28, 0.91, 4.6, 6.1, 7.1], "bonds_at_the_saddle": "C–H 1.67 Å", "log10_prefactor": 14.1}, {"step": "HCN* → CH* + N*", "times": "4", "rev-vdW-DF2": [-1.09, 0.76, 5.4, 6.7, 7.7], "r²SCAN+rVV10": [-1.34, 0.71, 5.9, 7.2, 8.1], "optB88-vdW": [-1.13, 0.79, 5.0, 6.4, 7.4], "RPBE": [-1.08, 0.72, 5.8, 7.1, 8.0], "bonds_at_the_saddle": "C–N 1.85 Å", "log10_prefactor": 13.4}, {"step": "CH* → C* + H*", "times": "8", "rev-vdW-DF2": [0.19, 1.5, -1.5, 1.1, 2.9], "r²SCAN+rVV10": [0.19, 1.67, -3.3, -0.5, 1.6], "optB88-vdW": [0.15, 1.51, -1.6, 1.0, 2.8], "RPBE": [0.3, 1.57, -2.3, 0.4, 2.3], "bonds_at_the_saddle": "C–H 1.61 Å", "log10_prefactor": 14.2}, {"step": "2 H* → H2*", "times": "12", "values": "as above"}, {"step": "H2* → H2(g)", "times": "12", "values": "as above"}, {"step": "Ti* → Ti(s)", "values": "as above"}, {"step": "TiSi2(s) → TiSi(s) + Si*", "times": "2", "reaction_energy_eV": {"rev-vdW-DF2": 0.1, "r²SCAN+rVV10": 0.0, "optB88-vdW": -0.03, "RPBE": 0.07}}, {"step": "1/2 Ti(s) + Si* → 1/2 TiSi2(s)", "times": "2", "values": "as above"}]}, "by_thermodynamics": {"about": "Each reactant's most favourable overall reaction by itself or with the film, whatever its rate, among the calculated solids and this network's gases, by rev-vdW-DF2's free energy at 300 °C.", "Ti(N(CH3)2)4": {"reaction": "11/3 TiSi2(s) + Ti(N(CH3)2)4(g) → 22/3 SiC(s) + 2/3 TiC(s) + 4 TiN(s) + 12 H2(g)", "electronic energy, and free energy at 200, 300 and 400 °C with each gas at 1 bar, in eV": {"rev-vdW-DF2": [-8.92, -16.74, -17.83, -18.94], "r²SCAN+rVV10": [-9.59, -17.41, -18.49, -19.6], "optB88-vdW": [-10.24, -18.06, -19.14, -20.25], "RPBE": [-4.33, -12.15, -13.23, -14.34]}, "agreement": "The functionals agree on the sign at 300 °C, where they differ by up to 5.91 eV, or 34% of its mean size."}, "SiH3CH3": {"reaction": "SiH3CH3(g) → SiC(s) + 3 H2(g)", "electronic energy, and free energy at 200, 300 and 400 °C with each gas at 1 bar, in eV": {"rev-vdW-DF2": [-0.01, -1.2, -1.38, -1.57], "r²SCAN+rVV10": [0.08, -1.11, -1.29, -1.48], "optB88-vdW": [0.03, -1.17, -1.35, -1.53], "RPBE": [0.6, -0.59, -0.77, -0.96]}, "agreement": "The functionals agree on the sign at 300 °C, where they differ by up to 0.61 eV, or 51% of its mean size."}}, "decomposition_in_the_gas": {"method": "Single points in Gaussian bases in our DFT code, on PBE0-D3(BJ) structures, for the single steps that a search with the learned potential OrbMol-v2 found likeliest. Saddles have transition-state theory's rates, and bonds that break without one a ceiling, from rejoining at every collision. The rates are for 10 Pa of the vapour in 100 Pa of N2, and are forward ones alone, so less is lost where the products rejoin. Surfaces, chains and routes of several steps aren't counted, and can be far faster. Against 5 measured rates of silanes' and aluminium alkyls' eliminations at high pressure, the rates were off by a mean factor of 18.1 in ωB97M-V, 19.8 in PBE0-D3(BJ) and 86.0 in r²SCAN-D4. As free-energy barriers, in ωB97M-V, 8 differences between them of over 0.2 eV (0.68 on average) were 29% off, and 100% had the right sign. So ωB97M-V missed our pass mark (tenfold, with differences under 50% off and 85% right in sign). No transition metal's rate was checked, nor the slowing at low pressure. These rates aren't in the simulation.", "Ti(N(CH3)2)4": {"fastest_at_400_°C": "Ti(N(CH3)2)4 → Ti(CH3NCH2)(N(CH3)2)2 + HN(CH3)2", "log10 of the calculated channels' forward rate per second at 200, 300 and 400 °C": {"ωB97M-V": [-4.0, -1.0, 1.2], "PBE0-D3(BJ)": [-3.4, 0.4, 2.3], "r²SCAN-D4": [-4.3, -0.2, 2.1], "ωB97M(2)": [-3.9, -0.7, 1.4], "CCSD(T)": [-4.5, -0.7, 1.4]}}, "SiH3CH3": {"fastest_at_400_°C": "SiH3CH3 → SiHCH3 + H2", "doubts": ["This molecule is one of the check's. At 915 °C and high pressure, ωB97M-V's rate for single molecules is 1.8 times too slow."], "log10 of the calculated channels' forward rate per second at 200, 300 and 400 °C": {"ωB97M-V": [-14.1, -9.2, -5.7], "PBE0-D3(BJ)": [-12.9, -8.2, -4.9], "r²SCAN-D4": [-12.6, -7.9, -4.7], "ωB97M(2)": [-15.1, -10.0, -6.4], "CCSD(T)": [-14.6, -9.5, -6.0]}}}}, "simulated_growth": {"about": "Simulated every 25 °C. Growth is the metal's atoms a nm² in the last cycle, and counts from 0.15. It's unlimited, as in chemical vapour deposition, if it's over 30 or if a dose of the precursor by itself still deposits over a quarter as much after 200 to 1,900 s of it, on the shared steps, which lack any traps or routes that this cycle's add. That deposit may then still be changing, by tenfold or more. What one reactant deposits otherwise is named at about that share, and etching is a net loss of the metal. Such rates assume an endless supply of gas. Self-limited growth needn't be saturated, since the cycle may clear the residues that stop a reactant by itself. A window is where growth is self-limited, the metal's share of the deposit is within 9 at.% of the film's, the precursor doesn't go on depositing with its residues, and no foreign solid is named. One is named only if it's favoured at the end of every dose (in unlimited growth, of the precursor's), among the elements and the incomplete set of compounds, nearly all binary, that were calculated. The face also has to hold over one atom a nm² of each of its foreign elements, even if only in whole ligands, so a solid may be favoured within a window too. Of several, the one that gains most for each of its atoms is named, though another may be more stable. All four functionals put every checked deposition from a halide, a carbonyl or RuO4 too far uphill, by about half of its enthalpy's mean size, so a lack of growth, or etching, may be false even where they agree.", "doubt": "The precursor's carbon has no sink in the model's main runs, so any that stays shuts the face, and limits the growth by assumption. A lack of deposition by the precursor alone, or a window's upper end, is therefore no sign that it's stable. In the other limit, if its carbon can also become graphite with no barrier, which may be too easy, the precursor alone first goes on depositing at 600 °C in rev-vdW-DF2. Only bare C atoms and chains become graphite, so any other fragments can jam the face, and delay that by over 100 K.", "rev-vdW-DF2": {"outcomes": {"50 °C": "no growth of TiSi2, with solid TiN favoured", "75 °C": "no growth of TiSi2, with solid Si3N4 favoured", "100 °C": "no growth of TiSi2, with solid C favoured", "125 to 200 °C": "no growth of TiSi2, with solid TiN favoured", "225 to 300 °C": "no growth of TiSi2, with solid C favoured", "325 to 650 °C": "no growth of TiSi2, with solid SiC favoured"}, "°C": [100, 150, 200, 250, 300, 350, 400], "Ti in a cycle": [0, 0, 0, 0, 0, 0, 0], "Si in a cycle": [0, 0, 0, 0, 0, 0, 0], "Ti from the precursor alone, with no sink for its carbon": [0, 0.018, 0, 0, 0, 0, 0], "Ti from the precursor alone, if its residues can form solids, and its carbon graphite, with no barrier": [0, 0.02, 0.028, 0.0063, 0, 0.0067, 0.021], "C left in broken ligands by its first dose": [12, 13, 5.8, 4.5, 3.3, 2.5, 2.5], "at_400_°C_where_the_cycles_give_no_growth": {"left_on_each_nm2": {"Si*": 15, "C2*": 5.5, "C*": 0.61}}}, "r²SCAN+rVV10": {"outcomes": {"50 to 250 °C": "no growth of TiSi2, with solid TiN favoured", "275 °C": "no growth of TiSi2, with solid C favoured", "300 to 650 °C": "no growth of TiSi2, with solid SiC favoured"}, "°C": [100, 150, 200, 250, 300, 350, 400], "Ti in a cycle": [0, 0, 0, 0, 0, 0, 0], "Si in a cycle": [0.028, 0, 0, 0, 0, 0, 0], "Ti from the precursor alone, with no sink for its carbon": [0, 0.014, 0, 0, 0, 0, 0], "Ti from the precursor alone, if its residues can form solids, and its carbon graphite, with no barrier": [0, 0.014, 0.018, 0.028, 0.028, 0.009, 0.05], "still_changing_in_the_last_cycle": "100 °C", "C left in broken ligands by its first dose": [11, 11, 10, 5.8, 5.3, 4.0, 2.7], "at_400_°C_where_the_cycles_give_no_growth": {"left_on_each_nm2": {"Si*": 15, "C2*": 7.0, "C*": 0.29}}}, "optB88-vdW": {"outcomes": {"50 °C": "no growth of TiSi2, with solid TiN favoured", "75 °C": "no growth of TiSi2, with solid Si3N4 favoured", "100 °C": "no growth of TiSi2, with solid C favoured", "125 to 225 °C": "no growth of TiSi2, with solid TiN favoured", "250 to 325 °C": "no growth of TiSi2, with solid C favoured", "350 to 650 °C": "no growth of TiSi2, with solid SiC favoured"}, "°C": [100, 150, 200, 250, 300, 350, 400], "Ti in a cycle": [0, 0, 0, 0, 0, 0, 0], "Si in a cycle": [0, 0, 0, 0.009, 0, 0, 0], "Ti from the precursor alone, with no sink for its carbon": [0, 0.028, 0, 0, 0, 0, 0], "Ti from the precursor alone, if its residues can form solids, and its carbon graphite, with no barrier": [0, 0.03, 0.05, 0.07, 0.021, 0.12, 0.084], "still_changing_in_the_last_cycle": "50 and 100 °C", "C left in broken ligands by its first dose": [11, 13, 4.9, 4.9, 3.6, 2.5, 2.5], "at_400_°C_where_the_cycles_give_no_growth": {"left_on_each_nm2": {"Si*": 15, "C2*": 3.2, "C*": 1.8}}}, "RPBE": {"outcomes": {"50 to 325 °C": "no growth of TiSi2", "350 to 375 °C": "no growth of TiSi2, with solid TiC favoured", "400 °C": "no growth of TiSi2, with solid SiC favoured", "425 to 600 °C": "no growth of TiSi2, with solid C favoured", "625 to 650 °C": "no growth of TiSi2, with solid SiC favoured"}, "°C": [100, 150, 200, 250, 300, 350, 400], "Ti in a cycle": [0, 0, 0, 0, 0, 0, 0], "Si in a cycle": [0, 0, 0, 0, 0.0052, 0.014, 0.022], "Ti from the precursor alone, with no sink for its carbon": [0, 0, 0, 0, 0, 0, 0], "Ti from the precursor alone, if its residues can form solids, and its carbon graphite, with no barrier": [0, 0, 0, 0, 0, 0, 0], "still_changing_in_the_last_cycle": "400 to 425 and 550 °C", "C left in broken ligands by its first dose": [0, 0, 0, 0, 0, 0, 0], "at_400_°C_where_the_cycles_give_no_growth": {"left_on_each_nm2": {"Si*": 3.8, "C*": 3.2}, "most_limiting_step": "None was confirmed. Making SiH3CH3* → SiH2CH3* + H* ten times faster both ways raises the growth a few cycles later from 3.3e-09 to 1e-08, the most of 1 tried that pile up no residue, but that gain fades. Over the last 20 of 200 more cycles the mean growth is about 0 with that haste, and 2.7e-10 without. No other step was followed so long."}}, "rev-vdW-DF2, if every adsorbate crowds every other": {"50 to 100 °C": "no growth of TiSi2, with solid TiN favoured", "125 to 250 °C": "no growth of TiSi2, with solid C favoured", "275 to 325 °C": "no growth of TiSi2, with solid SiC favoured", "350 to 650 °C": "no growth of TiSi2"}}, "one_simulated_cycle": {"about": "Cycle 100 of rev-vdW-DF2's simulation at 400 °C, on each nm². Only the largest amounts are given.", "doses": [{"dose": "Ti(N(CH3)2)4", "gases_given_off_less_taken_up": {}, "left_after_its_purge": {"Si*": 15, "C2*": 5.5, "C*": 0.61}, "change_in_solids": {}}, {"dose": "SiH3CH3", "gases_given_off_less_taken_up": {}, "left_after_its_purge": {"Si*": 15, "C2*": 5.5, "C*": 0.61}, "change_in_solids": {}}]}, "simulated_window_up_to_400_°C": {"rev-vdW-DF2": "none", "r²SCAN+rVV10": "none", "optB88-vdW": "none", "RPBE": "none", "agreement": "No functional has one.", "rev-vdW-DF2, if every adsorbate crowds every other": "none"}}